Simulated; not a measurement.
{"formula": "InAlAs2", "space_group": "P-4m2", "property": "doping limits", "method": {"name": "r²SCAN+rVV10 supercells of the charged native defects, at one k-point, corrected for their size, and set against HSE06's band edges", "program": "VASP 6.6.1, with our DFT code for the band edges and the permittivity, and pydefect 0.10.1 for the correction", "known_error": "Where two crystals' limits differed by 0.75 eV or more, the one with the lower value had reached the higher measured carrier density in 26 of 26 p-type pairs, mostly against three oxides, and 36 of 47 n-type ones, and in wide gaps the limits can be too hopeful by 0.7 eV or more."}, "notes": ["The limits are from vacancies of In, Al and As; interstitial In, Al and As; the antisites As on Al, As on In, Al on As, In on As and In on Al. Net charges are in brackets, with any spin. With its electrons paired, each is taken at its usual charges, or, if it has none, at growing charges of both signs, up to one that is too great for it, and beyond 4 only as far as its ions' full charges lead. Unpaired electrons are tried where one of those states has a level for them. A listed state needn't be the defect's stable one anywhere in the gap, and at a high charge may include carriers that the host traps beside it. The supercell has 48 atoms, and its images lie 11.0 Å apart. There, at one mean-value k-point, away from Γ, VASP relaxed 51 defect structures with PBEsol, and then, with r²SCAN+rVV10, each defect's best at each charge that it held. A relaxation stops, often at its first step in the second functional, once it is predicted to gain under 4 meV more in the first or 8 meV in the second, and that gain is counted. One that runs out of steps may have up to 50 meV left. The size correction (after Kumagai and Oba) uses a static permittivity of 12.1 to 12.3 by axis.", "A limit is the Fermi level at which the first of these native defects costs nothing, and says nothing of whether a dopant dissolves or is shallow.", "The remaining notes are on the crystal's structure and ground state.", "The gap in r²SCAN+rVV10 is typically 20 to 30% too narrow, by our tests."], "caution": "The crystal's structure or ground state is in some doubt; see the notes after the results.", "structure": {"cell": {"a": 4.144, "c": 5.875}, "sites": [["In", "1a", 0, 0, 0], ["Al", "1c", 0.5, 0.5, 0.5], ["As", "2g", 0, 0.5, 0.2714]], "relaxed_in": "r²SCAN+rVV10", "starting_structure": "a calculated one, made by putting other elements into a structure from the Materials Project or the Crystallography Open Database and relaxing it with the learned potential PET-OMat"}, "values": {"host_band_gap_eV": 1.53, "p_type_limit_above_valence_band_eV": -0.42, "n_type_limit_below_conduction_band_eV": -0.43, "growth_for_these_limits": "the best for each doping"}, "ground_state": {"method": "r²SCAN+rVV10", "program": "our DFT code", "energy_above_hull_meV_per_atom": 12, "magnetic_order": "none"}, "notes_on_the_results": {"notes": ["Aligned by the mean electrostatic potential, HSE06's valence-band top lies 0.19 eV below r²SCAN+rVV10's, and its conduction-band bottom 0.11 eV above r²SCAN+rVV10's, whose gap is 1.24 eV with the supercell's settings. The chemical potentials are bounded by the crystal's competing phases, calculated in our DFT code with r²SCAN+rVV10 at 0 K. Any lower form of its own formula is ignored. These energies put the crystal 12 meV per atom above its competing phases of other formulas, which is within the functional's error, so it is taken as level with them, which narrows the chemical potentials' range or fixes them.", "p-type limit: −0.42 eV, counted from the valence-band top into the gap, and so inside the band. Only with the Fermi level there would interstitial Al (3+) and As on In (2+) cost nothing. This is with chemical potentials, counted from the elements at 0 K, of −0.47 eV for In, −0.97 eV for Al and −0.25 eV for As, in equilibrium with solid AlAs from the Materials Project and solid InAs from the Materials Project.", "In that growth, with the Fermi level at the valence-band top, the formation energies, in the order in which the donors would pin it, are 1.26 eV for interstitial Al (3+), 0.84 eV for As on In (2+), 0.93 eV for As on Al (2+), 2.03 eV for interstitial In (3+), 2.57 eV for the As vacancy (3+), 2.63 eV for interstitial As (3+), 1.94 eV for interstitial Al (2+, spin 1/2), 1.13 eV for As on In (+, spin 1/2), 1.18 eV for As on Al (+, spin 1/2), 2.39 eV for interstitial In (2+, spin 1/2), 2.52 eV for the As vacancy (2+, spin 1/2), 2.72 eV for interstitial As (2+, spin 1/2), 2.08 eV for the As vacancy (+), 2.59 eV for interstitial As (+) and 2.88 eV for interstitial In (+). Where a defect costs more at a greater charge, by these energies it never takes that charge with the Fermi level in the gap. Interstitial Al (3+) has 4 As at 2.47 Å.", "n-type limit: −0.43 eV, counted from the conduction-band bottom into the gap, and so inside the band. Only with the Fermi level there would the Al vacancy (3−) cost nothing. This is with chemical potentials, counted from the elements at 0 K, of 0.00 eV for In, −0.49 eV for Al and −0.72 eV for As, in equilibrium with elemental In, solid AlAs from the Materials Project and solid InAs from the Materials Project.", "In that growth, with the Fermi level at the conduction-band bottom, the formation energies, in the order in which the acceptors would pin it, are 1.28 eV for the Al vacancy (3−), 1.54 eV for the In vacancy (3−), 1.69 eV for In on As (2−), 2.64 eV for the As vacancy (3−), 3.54 eV for the As vacancy (4−, spin 1/2), 1.85 eV for the Al vacancy (2−, spin 1/2), 1.93 eV for the In vacancy (2−, spin 1/2), 2.12 eV for Al on As (2−), 2.28 eV for the As vacancy (2−, spin 1/2), 1.63 eV for In on As (−, spin 1/2), 4.96 eV for interstitial As (3−), 2.22 eV for the As vacancy (−), 4.48 eV for interstitial As (2−, spin 1/2), 2.26 eV for Al on As (−, spin 1/2) and 3.19 eV for interstitial As (−). Where a defect costs more at a greater charge, by these energies it never takes that charge with the Fermi level in the gap. Around the Al vacancy (3−), its 4 nearest As (at first 2.47 Å away) move about 0.2 Å inwards.", "In on Al (2−) and In on Al (−) are left out, since each doesn't hold that charge here, and gives electrons to the conduction band or to distant atoms. Whether a defect holds a charge was tested only in PBEsol or r²SCAN, so a state that is left out might be held with the Fermi level between r²SCAN's band edge and HSE06's. The n-type limit lies beyond r²SCAN's own band edge, so such a state could pin the Fermi level sooner.", "The remaining notes are on the crystal's structure and ground state.", "Another structure of this formula, one from Alexandria in space group I-42d, lies 12 meV per atom below the crystal."]}, "run_times": {"this_property": ["Our DFT code, r²SCAN single point, 2 runs (4 atoms): 4 s (96 k-points) and 5 s (392 k-points) on 4 vCPUs (AMD EPYC).", "Our DFT code, r²SCAN single point with band energies, 3 runs (4 atoms): from 3 s (96 k-points, bands at 14 k-points) to 5 s (96 k-points, bands at 78 k-points) on 4 vCPUs (AMD EPYC), summing to 12 s.", "Our DFT code, HSE06 single point with band energies (4 atoms, 245 k-points, bands at 4 k-points): 38 s on 16 vCPUs (AMD EPYC).", "Our DFT code, r²SCAN DFPT Γ-point phonons, permittivity and Born charges with their ground state (4 atoms, 216 k-points, 1,000-point k-mesh for the density and further k-points of its own for the field's response): 79 s on 4 vCPUs (Intel Xeon 6975P-C).", "pydefect, finite-size charge corrections, 81 runs: 2 to 4 s each on 4 vCPUs, summing to 3.7 min.", "Its runs, timed or not, include those on the perfect crystal, and any on an element, but not those behind its hull of competing phases."]}}